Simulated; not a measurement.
{"material": "amorphous Si₈₄P₁₁B₅ oxide", "family": "silicate glasses and oxynitrides", "design": {"base": "Si", "second": "B", "second_percent": 5, "third": "P", "third_percent": 11, "fourth": null, "fourth_percent": 0, "nitrogen": 0}, "nominal_atomic_percent": {"B": 1.65, "O": 67.0, "P": 3.63, "Si": 27.72}, "method": "One cell of this glass, which learned potentials quenched from the melt and DFT then relaxed. One cell's values scatter about the glass's. Springs kept the hot anions from pairing. So fast a quench leaves more disorder than a real glass has, and the composition may really crystallise or unmix. VASP then calculated the cells in r²SCAN+rVV10 at one k-point, without spin. A cell counts as relaxed if no force is over 0.15 eV/Å. A learned potential proposes how the ions follow a strain or a field, and directions in which it slides are pinned. That can leave one cell's modulus a fifth too high. The moduli are Voigt's averages, an upper bound. Neighbours are counted within 1.32 times the cation's usual distance to its three nearest anions, and their means are over the cations. The mean bond length averages each kind of bond's median. The formation energy is from the elements' crystals and molecules, whose runs had their own cutoff and k-meshes, with no correction. The electrons' responses are plain r²SCAN's. The spectrum is of independent electrons on a finer mesh, with the empty bands raised by HSE06's shift. Tauc's line is fitted where α is 30,000 to 200,000 per cm, and no gap is given where it ends well below the cells' lowest transitions. The index is at 633 nm, from ε∞ in a finite field, with that spectrum's dispersion.", "check_against_measurements": {"summary": "Against measurements on dense films and bulk glasses of oxides and oxynitrides, this method's mean error, and its root-mean-square error in a change, were: density 1% low and 5% (45 cases); Young's modulus 18% low and 21% (29 cases); index 1% high and 3% (34 cases); dielectric constant κ 3% low and 37% (76 cases); Tauc gap 13% low and 23% (31 cases, and 1 with no value). Over amorphous materials of all sorts, they were 1% high and 2% for 50 bond lengths, and 1% high and 13% for 53 coordination numbers. No formation energy or thermal conductivity was compared.", "properties": {"density": {"bar": "met", "least_change_taken_as_resolved": "12%"}, "Young's modulus": {"bar": "missed, with an error in a change of 21% (23% among films), against a bar of 11% and 64% for predicting no change", "least_change_taken_as_resolved": "26%"}, "refractive index": {"bar": "missed, with an error in a change of 4.1% among films, against a bar of 3.5% and 19% for predicting no change", "least_change_taken_as_resolved": "7%"}, "dielectric constant κ": {"bar": "missed, with an error in a change of 37% (45% among films), against a bar of 15% and 90% for predicting no change", "least_change_taken_as_resolved": "57%"}, "Tauc gap": {"bar": "missed, with an error in a change of 23%, against a bar of 9% and 39% for predicting no change", "least_change_taken_as_resolved": "26%"}, "mean bond length": {"bar": "missed, with an error in a change of 2.7% among films, against a bar of 2% and 22% for predicting no change", "least_change_taken_as_resolved": "4%"}, "mean coordination number": {"bar": "missed, with an error in a change of 13% (15% among films), against a bar of 10% and 69% for predicting no change", "least_change_taken_as_resolved": "17%"}}}, "atoms_in_the_cell": {"B": 1, "O": 65, "P": 3, "Si": 28}, "density_g_per_cm3": 2.258, "youngs_modulus_gpa": 71.417, "mean_coordination": 4.0, "mean_bond_length_angstrom": 1.604, "formation_energy_ev_per_atom": -2.884, "static_dielectric_constant": 3.856, "refractive_index": 1.47, "tauc_gap_ev": 8.072, "bulk_modulus_gpa": 42.993, "shear_modulus_gpa": 29.194, "electronic_dielectric_constant": 2.14, "hse06_gap_between_levels_at_gamma_ev": 6.099, "failures": [], "structure_from_the_learned_potential": {"cubic_cell_side_angstrom": 11.246, "positions_angstrom": {"B": [[4.784, 3.757, 3.114]], "O": [[7.88, 4.346, 8.323], [7.832, 0.043, 10.62], [7.179, 9.075, 2.979], [1.235, 10.409, 0.539], [11.077, 8.328, 1.332], [9.568, 5.792, 7.048], [11.034, 4.598, 4.769], [4.114, 8.15, 11.105], [2.244, 1.377, 10.725], [10.441, 5.883, 0.636], [3.619, 7.27, 2.534], [5.484, 8.225, 6.058], [10.427, 3.483, 2.454], [3.132, 0.885, 4.73], [3.502, 3.009, 6.26], [9.175, 1.844, 0.759], [5.397, 3.573, 8.036], [3.651, 1.704, 8.528], [2.981, 8.732, 6.479], [6.939, 3.921, 5.873], [5.962, 7.144, 1.491], [1.773, 6.161, 4.026], [1.398, 3.049, 8.781], [9.821, 2.174, 4.641], [0.155, 7.421, 8.158], [4.628, 8.579, 8.379], [3.384, 3.748, 10.197], [7.872, 1.03, 6.056], [11.108, 3.441, 11.184], [7.515, 0.215, 1.995], [7.233, 10.085, 6.819], [8.581, 4.452, 3.924], [10.206, 5.117, 9.458], [11.105, 7.192, 5.567], [3.887, 5.673, 0.52], [10.265, 3.323, 7.566], [0.486, 9.946, 7.714], [6.29, 11.05, 4.465], [9.807, 10.525, 0.856], [7.602, 9.159, 9.271], [5.601, 1.435, 6.63], [4.496, 2.438, 2.885], [1.051, 2.149, 6.285], [3.799, 4.69, 3.068], [1.422, 5.482, 10.599], [2.804, 0.697, 2.007], [4.17, 6.251, 5.062], [5.955, 5.936, 7.15], [6.091, 4.065, 3.347], [11.174, 1.02, 8.322], [5.519, 10.505, 10.033], [0.427, 1.432, 1.436], [10.428, 0.087, 6.089], [7.058, 9.177, 0.369], [2.041, 2.766, 3.862], [9.148, 8.326, 7.157], [10.958, 9.164, 10.089], [6.764, 6.257, 4.692], [4.86, 10.47, 6.636], [8.582, 7.385, 1.567], [8.901, 10.922, 4.057], [9.367, 10.66, 8.255], [10.541, 6.575, 3.15], [2.195, 8.689, 9.395], [3.482, 6.365, 9.302]], "P": [[10.672, 11.037, 7.565], [6.864, 10.065, 10.354], [4.365, 9.046, 6.848]], "Si": [[11.075, 9.63, 0.4], [8.59, 0.346, 0.795], [10.571, 2.558, 1.165], [6.352, 0.077, 6.115], [3.137, 1.646, 3.255], [4.557, 2.372, 7.349], [6.564, 4.444, 7.365], [0.374, 2.486, 7.699], [2.386, 2.222, 5.384], [0.214, 6.13, 4.39], [0.702, 8.75, 8.875], [1.708, 0.674, 0.828], [3.033, 5.297, 10.444], [10.153, 7.051, 1.683], [7.094, 4.674, 4.444], [5.577, 6.659, 5.739], [2.688, 2.432, 9.593], [11.141, 4.996, 10.761], [9.169, 0.803, 5.195], [7.423, 10.627, 3.402], [7.192, 8.17, 1.641], [8.264, 9.49, 7.824], [9.459, 4.617, 8.134], [10.316, 7.207, 6.965], [9.973, 3.647, 3.988], [3.342, 6.122, 3.679], [4.383, 7.104, 1.099], [3.649, 7.977, 9.531]]}}, "structure_relaxed_by_dft": {"cubic_cell_side_angstrom": 11.238, "positions_angstrom": {"B": [[4.79, 3.756, 3.12]], "O": [[7.866, 4.332, 8.331], [7.805, 0.044, 10.607], [7.166, 9.072, 2.975], [1.227, 10.399, 0.534], [11.063, 8.323, 1.341], [9.543, 5.783, 7.041], [11.046, 4.588, 4.781], [4.105, 8.141, 11.094], [2.233, 1.375, 10.714], [10.433, 5.886, 0.62], [3.609, 7.264, 2.533], [5.484, 8.239, 6.05], [10.428, 3.482, 2.455], [3.128, 0.869, 4.733], [3.492, 3.013, 6.241], [9.179, 1.846, 0.751], [5.369, 3.587, 8.028], [3.638, 1.697, 8.511], [2.987, 8.742, 6.471], [6.926, 3.933, 5.879], [5.953, 7.135, 1.489], [1.783, 6.156, 4.048], [1.388, 3.048, 8.774], [9.836, 2.166, 4.637], [0.143, 7.406, 8.151], [4.631, 8.577, 8.365], [3.377, 3.742, 10.19], [7.868, 1.043, 6.045], [11.119, 3.443, 11.178], [7.503, 0.222, 1.988], [7.232, 10.093, 6.807], [8.589, 4.446, 3.937], [10.203, 5.104, 9.441], [11.084, 7.192, 5.56], [3.878, 5.668, 0.516], [10.247, 3.311, 7.546], [0.476, 9.934, 7.707], [6.275, 11.055, 4.454], [9.789, 10.517, 0.842], [7.577, 9.158, 9.263], [5.596, 1.449, 6.624], [4.51, 2.43, 2.907], [1.05, 2.13, 6.279], [3.795, 4.685, 3.067], [1.424, 5.492, 10.57], [2.822, 0.691, 1.996], [4.189, 6.244, 5.06], [5.964, 5.955, 7.157], [6.091, 4.084, 3.356], [11.164, 1.014, 8.318], [5.494, 10.47, 10.06], [0.437, 1.43, 1.447], [10.413, 0.079, 6.094], [7.076, 9.159, 0.365], [2.042, 2.749, 3.844], [9.133, 8.323, 7.15], [10.944, 9.151, 10.08], [6.786, 6.272, 4.697], [4.86, 10.476, 6.643], [8.572, 7.365, 1.587], [8.893, 10.909, 4.051], [9.359, 10.649, 8.261], [10.546, 6.548, 3.143], [2.192, 8.675, 9.377], [3.498, 6.356, 9.28]], "P": [[10.657, 11.025, 7.567], [6.849, 10.052, 10.357], [4.37, 9.053, 6.842]], "Si": [[11.059, 9.62, 0.4], [8.576, 0.354, 0.784], [10.577, 2.558, 1.165], [6.348, 0.093, 6.104], [3.152, 1.626, 3.255], [4.544, 2.378, 7.338], [6.552, 4.451, 7.373], [0.368, 2.482, 7.689], [2.378, 2.213, 5.371], [0.221, 6.124, 4.392], [0.695, 8.735, 8.864], [1.71, 0.667, 0.829], [3.035, 5.295, 10.425], [10.146, 7.039, 1.684], [7.101, 4.682, 4.449], [5.59, 6.67, 5.739], [2.68, 2.427, 9.582], [11.138, 4.995, 10.745], [9.168, 0.802, 5.185], [7.411, 10.624, 3.394], [7.186, 8.157, 1.644], [8.247, 9.487, 7.821], [9.443, 4.604, 8.126], [10.295, 7.198, 6.957], [9.982, 3.644, 3.991], [3.346, 6.118, 3.683], [4.375, 7.097, 1.098], [3.651, 7.971, 9.516]]}}, "run_times": ["melt and quench on the learned potential PET-MAD-S 1.6 (with VASP's single points, to correct its pressure), 6 runs (97 to 103 atoms): 5,389 to 8,066 s each on 4 vCPUs (AMD EPYC).", "r²SCAN+rVV10 relaxation in VASP, 6 runs (97 to 103 atoms): 253 to 998 s each on 16 vCPUs (AMD EPYC, Intel Xeon).", "r²SCAN response to a field in VASP, 4 runs (97 to 103 atoms): 1,377 to 2,858 s each on 16 vCPUs (AMD EPYC).", "r²SCAN response to a field in VASP (again, by damped steps, as the Born charges had missed their sum rule), 3 runs (100 to 103 atoms): 1,896 to 2,550 s each on 16 vCPUs (AMD EPYC).", "r²SCAN+rVV10 force constants in VASP, 4 runs (97 to 103 atoms): 467 to 669 s each on 16 vCPUs (AMD EPYC).", "r²SCAN+rVV10 elastic constants in VASP, 6 runs (97 to 103 atoms): 688 to 1,251 s each on 16 vCPUs (AMD EPYC, Intel Xeon).", "HSE06 levels in VASP, 4 runs (97 to 103 atoms): 134 to 189 s each on 16 vCPUs (AMD EPYC).", "r²SCAN optical spectrum in VASP, 4 runs (97 to 103 atoms): 515 to 1,171 s each on 16 vCPUs (AMD EPYC)."]}